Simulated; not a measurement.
{"formula": "Lu2Ti2O7", "space_group": "Fd-3m", "property": "pair of antisites", "of": {"defect": "Lu and Ti on each other's sites", "charge": 0}, "method": {"name": "r²SCAN supercell, relaxed in a fixed cell", "program": "dft", "known_error": "It wasn't checked against measurement; in seven tests a larger cell changed it by up to 0.34 eV, and may change it by more where the two atoms aren't neighbours or leave their sites."}, "notes": ["Two nearby atoms of unlike elements, from among Lu and Ti, were exchanged in a supercell of 88 atoms that repeats every 10.0 Å, and all atoms were relaxed in the fixed cell.", "Only the neutral defect was calculated, though in a crystal with a gap a charged one may cost less.", "The remaining notes are on the crystal's structure and ground state.", "A real form can lie above another if it is made at high pressure or temperature. DFT can also misrank two forms, as r²SCAN puts rutile above anatase, and hcp Co above bcc.", "In a wide-gap oxide of Ti, V, Nb, Ta, Mo or W, the gap in r²SCAN is typically 0 to 15% below the measured edge of absorption, by our tests."], "structure": {"origin_choice": 2, "cell": {"a": 9.999}, "sites": [["Lu", "16c", 0, 0, 0], ["Ti", "16d", 0.5, 0.5, 0.5], ["O", "8a", 0.125, 0.125, 0.125], ["O", "48f", 0.4179, 0.125, 0.125]], "relaxed_in": "r²SCAN", "starting_structure": "a calculated one from the Materials Project"}, "values": {"energy_to_exchange_two_nearby_atoms_eV": 1.32}, "ground_state": {"method": "r²SCAN", "program": "dft", "energy_above_hull_meV_per_atom": 19, "magnetic_order": "none"}, "notes_on_the_results": {"notes": ["The pair is Lu–Ti (3.54 Å), whose exchange takes 1.32 eV.", "The mean distance to the atoms that were nearest to each site goes from 2.16 to 2.07 Å with Ti on Lu's site (2 O, which end at 1.98 to 2.16 Å) and from 1.95 to 2.24 Å with Lu on Ti's site (6 O). The distances that shorten by 0.4 Å or more, to under 3.6 Å, are 2 O–Ti from 2.44 to 1.86 Å, 1 O–Ti from 2.44 to 2.00 Å, 1 Lu–Ti from 3.54 to 3.13 Å, 1 Ti–Ti from 3.54 to 3.11 Å, 1 Lu–O from 3.76 to 2.51 Å, 2 Lu–O from 3.76 to 2.67 Å and 12 more, which may include new bonds. Besides, 1 Ti and 4 O move by 0.7 to 1.0 Å.", "The crystal's gap in r²SCAN is 3.07 eV, and the swap leaves no level deep in it, and no free electrons or holes.", "A learned potential (PET-OMat) gave DFT its first guess. It also pushed the atoms around this pair to look for other minima, and the lowest that it reached in that way led DFT to the form that counts. Also relaxed: the same pair from its first guess, 1.02 eV higher.", "The remaining notes are on the crystal's structure and ground state.", "The crystal lies 19 meV per atom above another structure of this formula, one built by analogy with a form of Tb₂Ti₂O₇, in space group P2_1."]}, "run_times": {"this_property": ["The learned potential PET-OMat, relaxations of a supercell with an antisite pair (88 atoms, 1 defect position): 1.9 min on 16 vCPUs (Intel Xeon).", "r²SCAN relaxation in a fixed cell, 3 runs (88 atoms, 2×2×2 k-mesh): from 64 s to 75 s (both of those: 9 steps) on 16 vCPUs (AMD EPYC), summing to 3.4 min.", "r²SCAN single point, 6 runs (88 atoms): from 34 s (2×2×2 k-mesh, spin-polarised) to 95 s (3×3×3 k-mesh) on 16 vCPUs (AMD EPYC), summing to 6.5 min.", "r²SCAN single point, 2 runs (22 atoms): 4 s (32 k-points) and 6 s (108 k-points) on 4 vCPUs (AMD EPYC).", "Together these used 3.2 vCPU-hours.", "Its runs, timed or not, include those on the perfect crystal."]}}